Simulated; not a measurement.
{"formula": "NaTlAc2Te4", "space_group": "P2/m", "property": "relaxed structure and formation energy", "method": {"name": "r²SCAN+rVV10", "program": "our DFT code", "known_error": "On compounds with a large volume per atom in our tests, it missed measured formation enthalpies by 0.06 eV per atom and volumes by 1.7% on average."}, "notes": ["A learned potential took the relaxation's first steps, and DFT finished it. No distortion of lower symmetry was looked for, except any that an order of spins or orbitals brings, so the crystal may be unstable against one.", "The values with spin–orbit coupling rest on a further run, with no atom moved. All the others leave it out. In our tests on six compounds, our DFT code and VASP differed by 0.01 eV per atom on average in the coupling's effect on the formation energy.", "The hull is built from a list of measured and predicted phases of these elements, in the same method. Most of those were relaxed by a learned potential and then loosely by DFT, which in a few left the potential's cell as it was.", "Without spin–orbit coupling, which lowers free atoms of Tl, Pb, Bi and Po, the cohesive energy is too high.", "A label such as Ac1 counts that element's sites, in the structure's order.", "The formation energy is relative to bcc Na, hcp Tl, fcc Ac and trigonal Te.", "Our list of phases has no other structure of this formula, so none was compared.", "Actinium has no stable isotope, so this crystal is radioactive.", "The gap in r²SCAN+rVV10 is typically 20 to 30% too narrow, by our tests."], "structure": {"cell": {"a": 8.284, "b": 4.775, "c": 8.227, "beta": 109.61}, "sites": [["Na", "1a", 0, 0, 0], ["Tl", "1e", 0.5, 0.5, 0], ["Ac", "1f", 0, 0.5, 0.5], ["Ac", "1g", 0.5, 0, 0.5], ["Te", "2m", 0.2438, 0, 0.7395], ["Te", "2n", 0.2492, 0.5, 0.257]], "relaxed_in": "r²SCAN+rVV10", "before_relaxation": {"source": "a calculated one from the Alexandria database", "space_group": "P2/m", "cell": {"a": 8.324, "b": 4.802, "c": 8.37, "beta": 109.42}, "sites": [["Na", "1a", 0, 0, 0], ["Tl", "1e", 0.5, 0.5, 0], ["Ac", "1f", 0, 0.5, 0.5], ["Ac", "1g", 0.5, 0, 0.5], ["Te", "2m", 0.2427, 0, 0.735], ["Te", "2n", 0.2511, 0.5, 0.2616]]}}, "values": {"formation_energy_eV_per_atom": -1.48, "energy_above_hull_meV_per_atom": 21, "cohesive_energy_eV_per_atom": 4.13, "band_gap_eV": 1.5, "gap_is_direct": false, "least_direct_gap_eV": 1.9, "density_g_per_cm3": 6.46, "volume_Å3_per_atom": 38.31, "magnetic_order": "none", "formation_energy_with_spin_orbit_eV_per_atom": -1.457, "band_gap_with_spin_orbit_eV": 1.42, "least_direct_gap_with_spin_orbit_eV": 1.81, "dimensions_of_bonding": 3, "is_polar": false, "nearest_neighbours_Å": {"Ac–Te": 3.31, "Na–Te": 3.39, "Tl–Te": 3.43}, "neighbours": {"Na": "6 Te (4 at 3.39 and 2 at 3.40 Å) [NaTe₆ octahedron]", "Tl": "6 Te at 3.43 Å [TlTe₆ octahedron]", "Ac1": "6 Te (4 at 3.31 and 2 at 3.32 Å) [AcTe₆ octahedron]", "Ac2": "6 Te at 3.35 Å [AcTe₆ octahedron]", "Te1": "3 Ac (2 at 3.31 and 1 at 3.35 Å), 1 Na at 3.40 Å and 2 Tl at 3.43 Å", "Te2": "3 Ac (1 at 3.32 and 2 at 3.35 Å), 2 Na at 3.39 Å and 1 Tl at 3.43 Å"}, "lowest_mixture_of_other_formulas": [{"formula": "NaAcTe2", "space_group": "R-3m", "share_of_atoms": 0.5, "formation_energy_eV_per_atom": -1.651, "structure_is_by_analogy": true}, {"formula": "TlAc5Te8", "space_group": "I-4", "share_of_atoms": 0.318, "formation_energy_eV_per_atom": -1.781, "structure_is_by_analogy": true}, {"formula": "Tl9AcTe6", "space_group": "I4/m", "share_of_atoms": 0.182, "formation_energy_eV_per_atom": -0.598, "structure_is_by_analogy": true}], "energy_above_that_mixture_meV_per_atom": 21}, "notes_on_the_results": {"notes": ["Through its 6 Te, Na shares edges with 2 Na, 4 Tl and 6 Ac, and corners with 6 Ac. Through its 6 Te, Tl shares edges with 4 Na, 2 Tl and 6 Ac, and corners with 6 Ac. Through its 6 Te, Ac1 shares edges with 4 Na, 2 Tl and 6 Ac, and corners with 6 Tl. Through its 6 Te, Ac2 shares edges with 2 Na, 4 Tl and 6 Ac, and corners with 6 Na.", "No moments survive from a start with parallel spins.", "The band gap is indirect, from the zone-boundary point k = (0, 0, 0.5) to the zone-boundary point k = (0.5, 0.5, −0.5). The least direct gap lies at the zone-boundary point k = (0, 0, 0.5). Here k is in the reciprocal axes of the conventional cell."]}, "run_times": {"relaxation_and_ground_state": ["The learned potential PET-MAD, first guess at the structure, which DFT may not use (8 atoms): 15 s on 4 vCPUs (AMD EPYC).", "Our DFT code, r²SCAN+rVV10 single point, 2 runs (8 atoms): 32 s (16 k-points) and 77 s (32 k-points, spin-polarised) on 4 vCPUs (Intel Xeon).", "Our DFT code, r²SCAN+rVV10 relaxation (8 atoms, 32 k-points, 8 steps): 4.0 min on 4 vCPUs (Intel Xeon).", "Our DFT code, r²SCAN+rVV10 relaxation (8 atoms, 120 k-points, 4 steps): 61 s on 16 vCPUs (Intel Xeon).", "Our DFT code, r²SCAN+rVV10 single point with band energies (8 atoms, 32 k-points, bands at 89 k-points): 27 s on 16 vCPUs (Intel Xeon).", "Our DFT code, r²SCAN+rVV10 single point with band energies (8 atoms, 32 k-points, bands at 42 k-points): 50 s on 4 vCPUs (Intel Xeon).", "Our DFT code, r²SCAN+rVV10+SOC single point with band energies (8 atoms, 16 k-points, bands at 11 k-points): 55 s on 16 vCPUs (Intel Xeon).", "Together these used 66 vCPU-minutes."]}}